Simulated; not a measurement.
{"formula": "CsTl4Cl5", "space_group": "Immm", "property": "orbital make-up of the electronic states", "method": {"name": "r²SCAN+rVV10, with Löwdin's projections of the states", "program": "our DFT code", "known_error": "In our tests on 61 crystals, our DFT code and VASP agreed within 0.05 eV on a centre and 1 point on a share nine times in ten, but another choice of orbitals often changes a share by 10 to 60% of itself, and typically moves a centre by 0.1 eV, or by 0.3 for an early metal's d and 0.7 for a metal's p."}, "notes": ["Our DFT code projects the states on free atoms' orbitals, made orthogonal by Löwdin's method, and our own script averages over energy, so counts and shares are approximate.", "A shell's centre is the mean energy of the middle 80% of its filled states, over all its element's atoms, and its marks are the means around their 10% and 90% points. Its count includes its share of the bonds, so a formally empty shell has one too.", "Energies are from the valence-band top, and states are counted down to −17 eV. A shell may have gaps between its marks, so its centre is a mean and needn't be a level. Weight in a distant band can pull a mark far out, and the centre too.", "The shares of the highest filled and the lowest empty state are means over any states that are degenerate with them. Those within 0.3 eV can differ, since a flatter band nearby can outweigh that state.", "The rest of the states lies in shells that aren't named, such as most elements' outer s, or in no orbital, as between the atoms. Most metals' empty p shells aren't projected on, so their neighbours' counts and shares take in part of that weight.", "The empty d shell of Cs isn't projected on, so the other atoms' shares take in part of that weight.", "These states are calculated without spin–orbit coupling, which would split Cs 5p and Tl 6p.", "The remaining notes are on the crystal's structure and ground state.", "Without spin–orbit coupling, the gap in r²SCAN+rVV10 of a halide of Tl or Pb is typically about 10% too narrow.", "With spin–orbit coupling a gap in r²SCAN+rVV10 is usually too narrow, so it needn't be nearer the real one than the gap without."], "values": {"filled_shells": {"Cs 5p": {"electrons_per_atom": 6.0, "centre_eV": -7.12, "lower_mark_eV": -7.3, "upper_mark_eV": -6.5}, "Tl 6s": {"electrons_per_atom": 1.9, "centre_eV": -3.5, "lower_mark_eV": -4.8, "upper_mark_eV": -0.6}, "Tl 6p": {"electrons_per_atom": 0.7, "centre_eV": null, "lower_mark_eV": null, "upper_mark_eV": -1.6}, "Cl 3p": {"electrons_per_atom": 5.5, "centre_eV": -1.98, "lower_mark_eV": -3.5, "upper_mark_eV": -0.8}}, "shares_within_0.3_eV_of_the_valence_band_top_percent": {"Cl 3p": 62, "Tl 6s": 36, "Tl 6p": 2, "the rest": 1}, "shares_within_0.3_eV_of_the_conduction_band_bottom_percent": {"Tl 6p": 81, "Cl 3p": 3, "Tl 6s": 1, "the rest": 15}, "shares_of_the_highest_filled_state_percent": {"Cl 3p": 62, "Tl 6s": 37, "the rest": 1}, "shares_of_the_lowest_empty_state_percent": {"Tl 6p": 82, "Cl 3p": 2, "Tl 6s": 1, "the rest": 16}}, "structure": {"cell": {"a": 4.563, "b": 6.488, "c": 22.883}, "sites": [["Cs", "2a", 0, 0, 0], ["Tl", "4i", 0, 0, 0.2056], ["Tl", "4i", 0, 0, 0.3988], ["Cl", "2d", 0.5, 0, 0.5], ["Cl", "4j", 0.5, 0, 0.1114], ["Cl", "4j", 0.5, 0, 0.305]], "relaxed_in": "r²SCAN+rVV10", "starting_structure": "a calculated one from the Alexandria database"}, "ground_state": {"method": "r²SCAN+rVV10", "program": "our DFT code", "energy_above_hull_meV_per_atom": 46, "magnetic_order": "none"}, "notes_on_the_results": {"notes": ["Part of Tl 6p lies far down, among the s bands, which pull its lower mark down to −14.3 eV, and can pull its centre too, which comes out at −4.46 eV, so neither is given as a value.", "The highest energy at which Cs 5p holds most of the states is −6.88 eV, and the next band begins 1.85 eV above that."]}, "run_times": {"this_property": ["Our DFT code, r²SCAN+rVV10 single point with density of states (10 atoms, 6×6×6 k-mesh, 13×13×13 k-mesh for the density of states): 82 s on 16 vCPUs (Intel Xeon)."]}}